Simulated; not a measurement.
{"formula": "MgCr4S8", "space_group": "R-3m", "property": "orbital make-up of the electronic states", "method": {"name": "r²SCAN, with Löwdin's projections of the states", "program": "our DFT code", "known_error": "In our tests on 61 crystals, our DFT code and VASP agreed within 0.05 eV on a centre and 1 point on a share nine times in ten, but another choice of orbitals often changes a share by 10 to 60% of itself, and typically moves a centre by 0.1 eV, or by 0.3 for an early metal's d and 0.7 for a metal's p."}, "notes": ["Our DFT code projects the states on free atoms' orbitals, made orthogonal by Löwdin's method, and our own script averages over energy, so counts and shares are approximate.", "A shell's centre is the mean energy of the middle 80% of its filled states, over all its element's atoms, and its marks are the means around their 10% and 90% points. Its count includes its share of the bonds, so a formally empty shell has one too.", "Energies are from the Fermi level, and states are counted down to −17 eV. A shell may have gaps between its marks, so its centre is a mean and needn't be a level. Weight in a distant band can pull a mark far out, and the centre too.", "Densities of states are of both spins, and are converged to about 5%, except beside narrow peaks and in dips. Those at the Fermi level are averaged over about 0.1 eV, so beside a steep edge they take in its tail.", "The rest of the states lies in shells that aren't named, such as most elements' outer s, or in no orbital, as between the atoms. Most metals' empty p shells aren't projected on, so their neighbours' counts and shares take in part of that weight.", "The remaining notes are on the crystal's structure and ground state.", "Without a U, r²SCAN can turn an insulating sulfide or selenide with moments into a metal, as r²SCAN did GaV₄S₈ in our tests, though most such metals had no gap in HSE06 either.", "r²SCAN can give a metal moments that are too large, or that the real one lacks, and can choose the wrong order."], "caution": "The crystal's structure or ground state is in some doubt; see the notes after the results.", "structure": {"cell": {"a": 6.962, "c": 16.999}, "sites": [["Mg", "3a", 0, 0, 0], ["Cr", "3b", 0, 0, 0.5], ["Cr", "9e", 0.5, 0, 0], ["S", "6c", 0, 0, 0.2574], ["S", "18h", 0.1576, 0.8424, 0.5853]], "relaxed_in": "r²SCAN", "starting_structure": "a calculated one from the Materials Project"}, "values": {"filled_shells": {"Cr 3d": {"electrons_per_atom": 4.7, "centre_eV": -2.19, "lower_mark_eV": -5.5, "upper_mark_eV": -0.6}, "S 3p": {"electrons_per_atom": 4.7, "centre_eV": -2.83, "lower_mark_eV": -4.8, "upper_mark_eV": -0.8}}, "states_at_the_fermi_level_per_eV_per_atom": 0.33, "mean_states_per_eV_per_atom_in_ranges_from_the_fermi_level": {"−1.5 to 0 eV": 0.79, "−0.3 to 0 eV": 0.46, "0 to 0.3 eV": 0.45, "0 to 1.5 eV": 0.12}, "shares_at_the_fermi_level_percent": {"S 3p": 65, "Cr 3d": 32, "the rest": 3}, "states_at_the_fermi_level_per_eV_per_atom_of_its_element": {"Cr 3d": 0.34, "S 3p": 0.35}}, "ground_state": {"method": "r²SCAN", "program": "our DFT code", "energy_above_hull_meV_per_atom": 96, "magnetic_order": "ferromagnetic"}, "notes_on_the_results": {"notes": ["Within 1.5 eV of the Fermi level the density of states, per eV and atom and averaged over about 0.1 eV, is highest (1.17) at −1.10 eV. Unaveraged, it is under 0.002, as in a gap or a very light band, from about +0.42 to +1.02 eV.", "The remaining notes are on the crystal's structure and ground state.", "Another structure of this formula, one from the Materials Project in space group F-43m, lies 15 meV per atom below the crystal."]}, "run_times": {"this_property": ["Our DFT code, r²SCAN single point with density of states (13 atoms, 6×6×6 k-mesh, 12×12×12 k-mesh for the density of states, spin-polarised): 45 s on 16 vCPUs (AMD EPYC)."]}}